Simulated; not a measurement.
{"formula": "CaGa2S4", "space_group": "Fddd", "property": "point defect", "of": {"defect": "S on Ga's site", "site": ["Ga", "32h", 0.1243, 0.2617, 0.7507]}, "method": {"name": "HSE06 supercell at one k-point, with the atoms held where r²SCAN left them after a search in PBEsol, and corrected for its size", "program": "VASP 6.6.1, with our DFT code for the band gap and the permittivities, and pydefect 0.10.1 for the correction", "known_error": "This sort of defect wasn't checked systematically, but donors' levels deeper than 0.1 eV were 0.3 eV from measured ones on average, and anion vacancies' 0.5 eV; it binds localised holes less deeply than our study in r²SCAN, by up to 2 eV in the widest gaps."}, "notes": ["The remaining notes are on the crystal's structure and ground state.", "The gap in r²SCAN is typically 20 to 30% too narrow, by our tests."], "caution": "Some of these results are doubtful; see the notes after them.", "values": {"host_band_gap_eV": 3.95, "stable_charges": [2, 1, 0, -1, -3], "further_charges_may_be_stable": true, "transition_levels": [{"charges": "+2/+1", "above_valence_band_eV": 0.52, "below_conduction_band_eV": 3.43}, {"charges": "+1/0", "above_valence_band_eV": 1.44, "below_conduction_band_eV": 2.51}, {"charges": "0/-1", "above_valence_band_eV": 1.78, "below_conduction_band_eV": 2.17}, {"charges": "-1/-3", "above_valence_band_eV": 2.55, "below_conduction_band_eV": 1.4}]}, "structure": {"origin_choice": 2, "cell": {"a": 12.15, "b": 20.129, "c": 20.23}, "sites": [["Ca", "8a", 0.125, 0.125, 0.125], ["Ca", "8b", 0.125, 0.125, 0.625], ["Ca", "16g", 0.125, 0.125, 0.3728], ["Ga", "32h", 0.0861, 0.3043, 0.2498], ["Ga", "32h", 0.1243, 0.2617, 0.7507], ["S", "32h", 0.0008, 0.3439, 0.4986], ["S", "32h", 0.0015, 0.2502, 0.6653], ["S", "32h", 0.0014, 0.0002, 0.9147], ["S", "32h", 0.0158, 0.0814, 0.7512]], "relaxed_in": "r²SCAN", "starting_structure": "a calculated one from the Materials Project"}, "ground_state": {"method": "r²SCAN", "program": "our DFT code", "energy_above_hull_meV_per_atom": 0, "magnetic_order": "none"}, "notes_on_the_results": {"notes": ["Charges from +3 to −3 were calculated, in a supercell of 56 atoms whose images lie 11.8 Å apart. There, at one mean-value k-point, away from Γ, VASP relaxed 29 defect structures with PBEsol, and then, with r²SCAN, the best at each charge that the defect held. A relaxation stops, often at its first step in the second functional, once it is predicted to gain under 4 meV more in the first or 8 meV in the second, and that gain is counted. One that runs out of steps may have up to 50 meV left. The size correction (after Kumagai and Oba) uses a static permittivity of 8.9 to 11.3 by axis. Of two sites it is on the one that is lowest at a charge of +3, by 0.06 eV in PBEsol. Its other charges were started only there, and on another site its levels may differ.", "VASP then ran HSE06 on eight of the defect's structures and on the perfect cell, with the atoms held. Those are the states that were stable in r²SCAN or might become so, and the hybrid hasn't tested any other charge. The valence-band top is the perfect cell's highest level, moved by r²SCAN's step from its k-point to the true top, and the gap of 4.0 eV is HSE06's by our DFT code.", "As the Fermi level rises through the gap, the defect's charge goes from +2 to +1, then 0, then −1, then −3. (+2/+1) lies 0.52 eV above the valence-band top and 3.43 eV below the conduction-band bottom. (+1/0) lies 1.44 eV above the valence-band top and 2.51 eV below the conduction-band bottom. (0/−1) lies 1.78 eV above the valence-band top and 2.17 eV below the conduction-band bottom. (−1/−3) lies 2.55 eV above the valence-band top and 1.40 eV below the conduction-band bottom. It takes more than one electron at once, but there the charge −2 lies 0.06 eV higher, so near that a negative U isn't shown.", "Counting from the valence-band top, the study from r²SCAN's energies, in the same gap, has (+2/+1) at 0.49 eV; (+1/0) unsettled at 1.19 eV; (0/−1) at 1.97 eV; (−1/−2) at 2.45 eV; (−2/−3) at 2.56 eV. That study's energy at a charge of 0 isn't plain r²SCAN's, whose self-interaction tends to spread a carrier. The trapped hole's energy is taken from its orbital, as calculated in the same structure without that carrier.", "At a charge of +2, with one unpaired electron and 64% of the atoms' spin on one S, it has 3 S at 2.06 to 2.10 Å, where Ga had 4 S at 2.25 to 2.30 Å (of which 1 S is now 2.87 Å away). At a charge of +1, it has 3 S at 2.11 to 2.15 Å, where Ga had 4 S at 2.25 to 2.30 Å (of which 1 S is now 2.81 Å away). At a charge of 0, with one unpaired electron and 86% of the atoms' spin on three S, it has 2 S at 2.08 Å, where Ga had 4 S at 2.25 to 2.30 Å (of which 2 S are now 2.88 Å away), and lies 0.4 Å off the site. At a charge of −1, it has 3 S at 2.10 to 2.43 Å, where Ga had 4 S at 2.25 to 2.30 Å (of which 1 S is now 3.32 Å away), and lies 0.7 Å off the site. At a charge of −3, it has 1 S at 2.05 Å, where Ga had 4 S at 2.25 to 2.30 Å (of which 3 S are now 3.68 to 4.13 Å away), and lies 2.5 Å off the site, and one S atom has moved 1.4 Å away from the defect's site.", "With self-interaction taken out, the study in r²SCAN traps a hole 1.97 eV from the valence-band top, at a charge of 0. Methods can differ by half an eV or more on such a carrier, even on one structure.", "At a charge of −3 it has moved so far that it is really an interstitial beside a vacancy. Only the nearest neighbours are listed, so longer bonds may be left out.", "HSE06 often makes so wide a gap too narrow, by a few tenths of an eV or, in the widest, by over 2 eV, so levels may lie further from one edge or both than is given, and one just inside the true gap may be missed."]}, "run_times": {"this_property": ["Our DFT code, r²SCAN single point (56 atoms, 2×2×2 k-mesh): 32 s on 4 vCPUs (AMD EPYC).", "Our DFT code, HSE06 single point with band energies (56 atoms, 4 k-points, bands at 4 k-points): 9.2 min on 32 vCPUs (AMD EPYC).", "Our DFT code, r²SCAN single point with band energies (56 atoms, 3×3×3 k-mesh, bands at 4 k-points): 23 s on 16 vCPUs (AMD EPYC).", "Our DFT code, r²SCAN DFPT Γ-point phonons, permittivity and Born charges with their ground state (56 atoms, 2×2×2 k-mesh, further k-points of its own for the field's response): 4.0 min on 16 vCPUs (AMD EPYC).", "pydefect, finite-size charge corrections, 45 runs: 2 to 3 s each on 4 vCPUs, summing to 1.7 min.", "Its runs, timed or not, include those on the perfect crystal, and the semilocal search for the defect's structures."]}}